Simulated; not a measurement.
{"formula": "Pd6Cu2Si", "space_group": "P4_2/mnm", "property": "orbital make-up of the electronic states", "method": {"name": "r²SCAN, with Löwdin's projections of the states", "program": "our DFT code", "known_error": "In our tests on 61 crystals, our DFT code and VASP agreed within 0.05 eV on a centre and 1 point on a share nine times in ten, but another choice of orbitals often changes a share by 10 to 60% of itself, and typically moves a centre by 0.1 eV, or by 0.3 for an early metal's d and 0.7 for a metal's p."}, "notes": ["Our DFT code projects the states on free atoms' orbitals, made orthogonal by Löwdin's method, and our own script averages over energy, so counts and shares are approximate.", "A shell's centre is the mean energy of the middle 80% of its filled states, over all its element's atoms, and its marks are the means around their 10% and 90% points. Its count includes its share of the bonds, so a formally empty shell has one too.", "Energies are from the Fermi level, and states are counted down to −12 eV, or −17 for Si 3p. A shell may have gaps between its marks, so its centre is a mean and needn't be a level. Weight in a distant band can pull a mark far out, and the centre too.", "Densities of states are of both spins, and are converged to about 5%, except beside narrow peaks and in dips. Those at the Fermi level are averaged over about 0.1 eV, so beside a steep edge they take in its tail.", "The rest of the states lies in shells that aren't named, such as most elements' outer s, or in no orbital, as between the atoms. Most metals' empty p shells aren't projected on, so their neighbours' counts and shares take in part of that weight."], "values": {"filled_shells": {"Pd 4d": {"electrons_per_atom": 9.4, "centre_eV": -2.91, "lower_mark_eV": -5.0, "upper_mark_eV": -0.9}, "Cu 3d": {"electrons_per_atom": 9.8, "centre_eV": -2.22, "lower_mark_eV": -4.0, "upper_mark_eV": -1.0}, "Si 3p": {"electrons_per_atom": 2.6, "centre_eV": -5.0, "lower_mark_eV": -6.5, "upper_mark_eV": -1.7}}, "states_at_the_fermi_level_per_eV_per_atom": 0.3, "mean_states_per_eV_per_atom_in_ranges_from_the_fermi_level": {"−1.5 to 0 eV": 1.43, "−0.3 to 0 eV": 0.38, "0 to 0.3 eV": 0.29, "0 to 1.5 eV": 0.31}, "shares_at_the_fermi_level_percent": {"Pd 4d": 52, "Cu 3d": 9, "Si 3p": 6, "the rest": 32}, "states_at_the_fermi_level_per_eV_per_atom_of_its_element": {"Pd 4d": 0.24, "Cu 3d": 0.13, "Si 3p": 0.18}}, "structure": {"cell": {"a": 7.804, "c": 4.081}, "sites": [["Pd", "4f", 0.3746, 0.3746, 0], ["Pd", "8i", 0.0272, 0.3165, 0], ["Cu", "4g", 0.2992, 0.7008, 0], ["Si", "2a", 0, 0, 0]], "relaxed_in": "r²SCAN", "starting_structure": "a calculated one from the Open Quantum Materials Database"}, "ground_state": {"method": "r²SCAN", "program": "our DFT code", "energy_above_hull_meV_per_atom": 0, "magnetic_order": "none"}, "notes_on_the_results": {"notes": ["Within 1.5 eV of the Fermi level the density of states, per eV and atom and averaged over about 0.1 eV, is highest (2.28) at the lower end of that range. Within 1.5 eV of the Fermi level it is lowest (0.29) at +0.10 eV."]}, "run_times": {"this_property": ["Our DFT code, r²SCAN single point with density of states (18 atoms, 225 k-points, 1,296-point k-mesh for the density of states): 27 s on 16 vCPUs (AMD EPYC)."]}}